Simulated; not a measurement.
{"formula": "In7Sn2", "space_group": "P-31m", "property": "optical response and colour of a metal", "method": {"name": "r²SCAN", "program": "dft", "known_error": "In our tests on 21 metals, its reflectance near 633 nm missed the measured one by 4 percentage points in the median, but by 19 to 28 in copper, TiN and AuAl₂, and in an earlier test by 38 in VN."}, "notes": ["The spectrum is that of independent particles, without local fields or spin–orbit coupling. The free electrons' damping isn't calculated, but taken as 0.1 eV. The transitions between bands are smeared by 0.1 eV, and their lifetimes, which would smooth peaks and dips, are left out.", "A reflectance is a flat surface's at normal incidence, and the colour is that of its mirror reflection in daylight. They and ε are means over polarisations. The film is free-standing and has that mean ε, and the sunlight is AM1.5G. The sphere is far smaller than the wavelength, and a value for a range is a mean over photon energy.", "The lowest plasmon is taken as the first energy at which ε₁ rises through zero with an ε₂ under 2, or under 5 if that zero is sharp. The strongest peak of energy loss can lie far higher. Over 8 eV ε₁ often grazes zero, so the plasmon can be many eV wide, and another zero could have counted. Its energy hasn't been tested against measurement.", "The remaining notes are on the crystal's structure and ground state.", "r²SCAN puts grey tin, the reference for Sn, about 0.1 eV per atom too far below white tin, the metal (against the real difference in Mehl et al., arXiv:2010.07168). So a metal's formation energy can be about 0.1 eV too high for each Sn atom, as our fit to measured intermetallics also finds, with a wide scatter. That changes its energy above the hull only where elemental Sn is a competing phase."], "values": {"unscreened_plasma_energy_of_free_electrons_eV": 9.22, "polarisation_of_plasmon_and_onset": "none, as they are those of the mean ε", "lowest_plasmon_eV": 11.47, "interband_onset_eV": null, "reflectance_percent": {"450 nm": 88, "550 nm": 88, "633 nm": 88, "650 nm": 88}, "permittivity_at_633_nm": {"ε1": -42, "ε2": 19}, "interband_ε2": {"0.5 eV": 132, "0.75 eV": 52, "1 eV": 32, "1.25 eV": 31, "1.5 eV": 36, "2 eV": 17, "3 eV": 5.4, "5 eV": 1.0}, "plasmonic_quality_−ε1/ε2_at_633_nm": 2.2, "colour_CIELAB": {"L*": 95, "a*": 0, "b*": 0, "C*": 0}, "sunlight_absorbed_by_an_opaque_piece_percent": 11, "daylight_through_a_10_nm_film_percent": 13, "width_of_hyperbolic_range_eV": 0.0, "absorption_of_a_small_sphere_in_water_um2_per_um3": {"400 to 700 nm": 4.0, "700 to 1350 nm": 1.2}, "mean_interband_ε2_from_800_to_2500_nm": 46}, "structure": {"cell": {"a": 5.811, "c": 8.183}, "sites": [["In", "1a", 0, 0, 0], ["In", "6k", 0.3339, 0, 0.3345], ["Sn", "2c", "1/3", "2/3", 0]], "relaxed_in": "r²SCAN", "starting_structure": "a calculated one from the Alexandria database"}, "ground_state": {"method": "r²SCAN", "program": "dft", "energy_above_hull_meV_per_atom": 69, "magnetic_order": "none"}, "notes_on_the_results": {"notes": ["The DFT code found the electrons' ground state again for the spectrum, with its own PAW datasets, at the structure that an earlier build had relaxed. The spectrum's ε₁ includes, at each photon energy, the part from the empty bands above those that are summed, and from the atoms' cores where their datasets allow that.", "With the transitions between bands, the lowest plasmon lies at 11.47 eV, where the mean ε₁ rises through zero and ε₂, with the free electrons' part, is 0.09.", "The mean ε₂ of the transitions between bands is already over 1 at 0.3 eV, the lowest energy that is looked at, so no onset is given. A clear window, in which it stays under 1 just above the plasmon, is looked for only where the plasmon lies under 5 eV.", "The absorption of a small sphere of it in water has no strong, clear peak between 0.5 and 5 eV, but rises to 61 μm² per μm³ by 5 eV. The sphere's plasmon needs ε₁ near −3.5 and a small ε₂."]}, "run_times": {"this_property": ["r²SCAN single point with independent-particle optics (9 atoms, 294 k-points, 66 empty bands, k·p interpolation between 147 of the k-points): 1.8 min on 16 vCPUs (Intel Xeon)."]}}